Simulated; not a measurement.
{"material": "amorphous As₂₆Ge₆In₆Se₆₂", "family": "selector and phase-change alloys", "design": {"base": "Se", "second": "In", "second_percent": 6, "third": "Ge", "third_percent": 6, "fourth": "As", "fourth_percent": 26}, "nominal_atomic_percent": {"As": 26.0, "Ge": 6.0, "In": 6.0, "Se": 62.0}, "method": "A learned potential (a NEP) cooled 6 melts of about 100 atoms (starting temperature 1200 K) at 0.7 K/ps, under 0.3 GPa, and another, PET-MAD, annealed them. r²SCAN+rVV10 then relaxed each glass's atoms and volume at 0 K. The melts were cooled under a load, which was chosen to bring six trial glasses near their measured densities. So fast a quench leaves more disorder than a real glass has, and the composition may really crystallise or unmix. VASP then calculated the cells in r²SCAN+rVV10 at one k-point, without spin. A cell counts as relaxed if no force is over 0.15 eV/Å. A learned potential proposes how the ions follow a strain or a field, and directions in which it slides are pinned. That can leave one cell's modulus a fifth too high. The moduli are Voigt's averages, an upper bound. Neighbours are counted within 0.4 Å of the sum of their covalent radii but not across four-membered rings, and their means are over the atoms. The mean bond length averages each kind of bond's median. The formation energy is from the elements' crystals and molecules, whose runs had their own cutoff and k-meshes, with no correction. The electrons' responses are plain r²SCAN's. The spectrum is of independent electrons on a finer mesh, with the empty bands raised by HSE06's shift. Tauc's line is fitted where α is 100,000 to 400,000 per cm. The index is at 1550 nm, from that spectrum alone. The index leaves out the defects' absorption, below the Tauc gap or under 0.25 eV in r²SCAN. A nearly gapless cell's index can be a fifth from the others'.", "check_against_measurements": {"summary": "Against measurements on chalcogenide films and glasses, this method's mean error, and its root-mean-square error in a change, were: density 3% low and 4% (32 cases, and 1 with no value); Young's modulus 14% low and 20% (32 cases); index 7% high and 11% (18 cases); dielectric constant κ 4% high and 24% (8 cases, and 2 with no value); Tauc gap 22% low and 29% (27 cases). Over amorphous materials of all sorts, they were 1% high and 2% for 50 bond lengths, and 1% high and 13% for 53 coordination numbers. Between like materials the Tauc gap did no better than predicting no change. There were too few cases to judge dielectric constant κ. No formation energy or thermal conductivity was compared.", "properties": {"density": {"bar": "met", "least_change_taken_as_resolved": "10%"}, "Young's modulus": {"bar": "missed, with an error in a change of 20%, against a bar of 13% and 44% for predicting no change", "least_change_taken_as_resolved": "22%"}, "refractive index": {"bar": "missed, with an error in a change of 11%, against a bar of 3.5% and 22% for predicting no change", "least_change_taken_as_resolved": "13%"}, "mean bond length": {"bar": "missed, with an error in a change of 2.7% among films, against a bar of 2% and 22% for predicting no change", "least_change_taken_as_resolved": "4%"}, "mean coordination number": {"bar": "missed, with an error in a change of 13% (15% among films), against a bar of 10% and 69% for predicting no change", "least_change_taken_as_resolved": "17%"}}, "failed": {"Tauc gap, between like materials": "an error in a change of 29%, against a bar of 9% and 24% for predicting no change"}}, "remarks": ["Tauc's line is fitted to the cells' mean r²SCAN spectrum of independent electrons, raised by that much, where α is 100,000 to 400,000 cm⁻¹."], "density_g_per_cm3": {"mean": 4.552, "standard_error": 0.032, "cells": 6}, "youngs_modulus_gpa": {"mean": 16.779, "standard_error": 1.034, "cells": 6}, "refractive_index": {"mean": 2.795, "standard_error": 0.045, "cells": 4}, "tauc_gap_ev": {"mean": 1.546, "standard_error": 0.063, "cells": 4}, "mean_coordination": {"mean": 2.587, "standard_error": 0.017, "cells": 6}, "mean_bond_length_angstrom": {"mean": 2.464, "standard_error": 0.004, "cells": 6}, "formation_energy_ev_per_atom": {"mean": -0.141, "standard_error": 0.003, "cells": 6}, "reuss_lower_bound_on_youngs_modulus_gpa": 14.244, "neighbours": {"As": {"As": {"number": 0.192, "median_distance_angstrom": 2.555}, "Se": {"number": 2.833, "median_distance_angstrom": 2.428}}, "Ge": {"As": {"number": 0.056, "median_distance_angstrom": 2.519}, "Se": {"number": 3.944, "median_distance_angstrom": 2.378}}, "In": {"Se": {"number": 4.278, "median_distance_angstrom": 2.65}}, "Se": {"As": {"number": 1.188, "median_distance_angstrom": 2.428}, "Ge": {"number": 0.382, "median_distance_angstrom": 2.378}, "In": {"number": 0.414, "median_distance_angstrom": 2.65}, "Se": {"number": 0.113, "median_distance_angstrom": 2.357}}}, "spectrum": {"note": "Near and below the gap it includes the defect states that so fast a quench leaves.", "photon_energy_ev": [0.5, 1.0, 1.5, 2.0, 2.5, 3.0, 3.5, 4.0, 4.5], "epsilon_2": [0.0, 1.861, 1.322, 1.71, 4.186, 6.818, 8.301, 8.976, 9.0]}, "notes_on_the_results": {"remarks": ["Cell 1 gave no response to a field. Its ε∞ was very uneven or far too large, as a level in the gap can make it, and is left out.", "Cell 3 gave no response to a field. Its gap in r²SCAN is under 0.25 eV, which is too narrow for a finite field.", "Cell 4 gave no response to a field. Its gap in r²SCAN is under 0.25 eV, which is too narrow for a finite field.", "HSE06's highest filled and lowest empty levels at Γ, which may be a defect's, lie 0.58, 0.79, 0.16, 0.45 eV apart in the cells. It puts the six levels on each side of the gap 0.45 eV further apart, on average, than r²SCAN does.", "The cells' own indices are 2.925, 2.764, 2.757, 2.730, and those cells' mean density is 4.532 g/cm³."]}, "run_times": ["melt and quench on a learned NEP in LAMMPS, and an anneal on PET-MAD-S 1.6, 6 runs (100 atoms): 750 to 812 s each on 4 vCPUs (Intel Xeon).", "r²SCAN+rVV10 relaxation in VASP, 6 runs (100 atoms): 563 to 3,351 s each on 16 vCPUs (AMD EPYC, Intel Xeon).", "r²SCAN response to a field in VASP, 2 runs (100 atoms): 2,468 to 2,662 s each on 16 vCPUs (AMD EPYC, Intel Xeon).", "r²SCAN+rVV10 force constants in VASP, 2 runs (100 atoms): 611 to 678 s each on 16 vCPUs (AMD EPYC).", "r²SCAN+rVV10 elastic constants in VASP, 6 runs (100 atoms): 860 to 1,310 s each on 16 vCPUs (AMD EPYC, Intel Xeon).", "HSE06 levels in VASP, 4 runs (100 atoms): 221 to 290 s each on 16 vCPUs (AMD EPYC).", "r²SCAN optical spectrum in VASP, 4 runs (100 atoms): 535 to 1,130 s each on 16 vCPUs (AMD EPYC, Intel Xeon).", "r²SCAN response to a field in VASP, with no result, 2 runs: 101 to 204 s each on 16 vCPUs (AMD EPYC)."]}